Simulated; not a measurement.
{"formula": "Pt3Ag2", "space_group": "I4/mmm", "property": "magnetic ground state among collinear orders", "method": {"name": "r²SCAN", "program": "dft", "known_error": "On metals with no moment on V to Ni or in an f shell in our tests, it told rightly whether a magnet has a net moment or is an antiferromagnet in 4 of 7, gave moments to 7 of 18 that have no magnetic order, and made weak magnets' moments several times too large. Its competing phases and elements may have used any of our builds. Put on one zero, their energies agreed within 0.13 meV per atom in nine of ten, but about one magnetic run in fifty ended in another state."}, "notes": ["The moments are spins alone, and a site's is that within a sphere whose radius is about 0.4 of its atom's shortest bond.", "A label such as Pt1 counts that element's sites, in the structure's order.", "The values with spin–orbit coupling rest on a further run, with no atom moved and the spins started along c. All the others leave it out."], "caution": "Some of these results are doubtful; see the notes after them.", "values": {"magnetic_order": "antiferromagnetic", "kind_of_order_is_decided_in_this_method": false, "net_moment_μB_per_formula_unit": 0.0, "site_moments_μB": {"Pt1": [0.22, -0.22], "Pt2": [0.15, -0.15]}, "with_spin_orbit": {"sizes_of_spin_moments_μB": {"Pt": 0.0}}, "without_it_on_the_same_k_points": {"sizes_of_spin_moments_μB": {"Pt": {"from": 0.26, "to": 0.41}}}, "list_of_orders": [{"order": "the ground state's order (spins opposed in all of the Pt2–Pt2 pairs at 6.64 Å)", "energy_meV_per_magnetic_atom": -0.9}, {"order": "parallel spins", "energy_meV_per_magnetic_atom": 0}, {"order": "no moments", "energy_meV_per_magnetic_atom": 1.0}]}, "structure": {"cell": {"a": 2.783, "c": 20.616}, "sites": [["Pt", "2a", 0, 0, 0], ["Pt", "4e", 0, 0, 0.404], ["Ag", "4e", 0, 0, 0.1975]], "relaxed_in": "r²SCAN", "starting_structure": "a calculated one from the Alexandria database"}, "ground_state": {"method": "r²SCAN", "program": "dft", "energy_above_hull_meV_per_atom": 56}, "notes_on_the_results": {"notes": ["By their coarse meshes of k-points, the list's energies can be several meV off.", "Another structure of this formula, one from Alexandria in space group R-3m, lies 34 meV per atom below the crystal.", "The magnetic order is undecided, since the lowest states are too close to rank with confidence. One of them has a net moment of 0.4 μB per formula unit, and the values are for another. Spins are parallel out to 6.23 Å, and opposed in all of the Pt2–Pt2 pairs at 6.65 Å and in none at 6.83 Å. The spins form (001) layers 2.0 to 6.4 Å apart, three up and three down. DFT often gives a metal weak moments that the real one lacks, so this one's may not be real.", "This is the lowest state found from ten collinear starts. The list's distances and energies, per Pt, are from rougher runs with fewer k-points, on the structure relaxed from parallel spins. With the two compared states relaxed and with the full k-points, this state lies 0.4 meV per Pt below parallel spins.", "The moments vanish in a run with spin–orbit coupling, so the magnetic order that is given may exist only without it."]}}